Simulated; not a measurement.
{"formula": "BiZnO2I", "space_group": "P2_1/m", "property": "refractive index and optical absorption", "method": {"name": "r²SCAN with spin–orbit coupling, by independent particles, with the shift that would give HSE06's gap without the coupling, and without excitons, local fields or phonons", "program": "dft", "known_error": "In our tests it missed 15 measured gaps of compounds of Tl, Pb or Bi by 0.4 eV on average, mostly too low, and eight refractive indices were 4% too high."}, "notes": ["Each transition is smeared by 0.1 eV, which limits how well an onset is placed.", "Local fields would lower the index and the absorption most for light polarised perpendicular to its layers. In our tests on four layered semiconductors, that index less the one within the layers was 0.2 to 0.6 too high, so a large birefringence may be half the real one, and a small one many times too small or of the wrong sign.", "The remaining notes are on the crystal's structure and ground state.", "Without spin–orbit coupling, a wide gap in r²SCAN+rVV10 of an oxide of Bi is typically within about 10% of the measured edge of absorption.", "With spin–orbit coupling a gap in r²SCAN+rVV10 is usually too narrow, so it needn't be nearer the real one than the gap without."], "values": {"refractive_index_at_long_wavelengths": 2.29, "electronic_permittivity": 5.23, "refractive_index_at_589_nm": 2.42, "refractive_index_at_589_nm_by_polarisation": {"along b": 2.35, "nearly perpendicular to the ab plane": 2.39, "at 7° from a": 2.51}, "birefringence_at_long_wavelengths": 0.135, "birefringence_at_589_nm": 0.165, "abbe_number": 12, "onset_of_direct_absorption_at_1_per_μm_eV": 3.14, "onset_above_band_gap_eV": 0.32, "onset_of_direct_absorption_at_10_per_μm_eV": 3.57, "direct_absorption_at_589_nm_per_μm": 0, "efficiency_of_an_ideal_solar_cell_0.5_μm_thick_by_direct_absorption_percent": 3.2}, "structure": {"cell": {"a": 7.071, "b": 4.167, "c": 7.151, "beta": 93.63}, "sites": [["Bi", "2e", 0.1778, 0.25, 0.1274], ["Zn", "2e", 0.079, 0.25, 0.6336], ["O", "2e", 0.0066, 0.25, 0.3638], ["O", "2e", 0.9553, 0.25, 0.8869], ["I", "2e", 0.4429, 0.25, 0.731]], "relaxed_in": "r²SCAN+rVV10", "starting_structure": "a calculated one from the Alexandria database"}, "ground_state": {"method": "r²SCAN+rVV10", "program": "dft", "energy_above_hull_meV_per_atom": 79, "magnetic_order": "none"}, "notes_on_the_results": {"notes": ["Every transition is moved up by 0.59 eV, which without the coupling would make the least direct gap 3.57 eV, as in HSE06. The coupling narrows r²SCAN's least direct gap by 0.59 eV, to 2.39 eV, which the shift makes 2.98 eV. It narrows r²SCAN's band gap by 0.70 eV, and the same change turns the 3.53 eV in HSE06 into 2.83 eV.", "Some polarisation reaches 1 per μm at 3.07 eV, and at 3.22 eV all of them do, a spread of 0.14 eV. The first polarisation lies at 32° from c and the last at 37° from a, 89° apart.", "Up to 10 eV, the mean ε₂, smoothed by 0.1 eV, has peaks of 6.0 at 4.6 eV and 5.8 at 6.6 eV.", "Sunlight (AM1.5G) offers 2.9 mA/cm² above the band gap of 2.83 eV, of which a film 500 nm thick on a mirror, with no reflection at its front, absorbs 1.4 by direct transitions. With only the radiative loss of a perfect absorber with that gap, a film's efficiency would be 3.2%.", "Without the coupling, by the same functional and shift, absorption would reach 1 per μm at 3.80 eV, which is 0.27 eV above its band gap of 3.53 eV; the spread between polarisations would be 0.20 eV; the index at 589 nm would be 2.34; the Abbe number would be 16.7; a film's efficiency would be 0.4%."]}, "run_times": {"this_property": ["r²SCAN single point, 2 runs (10 atoms): 8 s (48 k-points) and 14 s (192 k-points) on 4 vCPUs (Intel Xeon).", "r²SCAN single point with band energies (10 atoms, 48 k-points, bands at 101 k-points): 4 s on 16 vCPUs (AMD EPYC).", "r²SCAN single point with band energies (10 atoms, 48 k-points, bands at 36 k-points): 16 s on 4 vCPUs (Intel Xeon).", "HSE06 single point with band energies (10 atoms, 54 k-points, bands at 8 k-points): 16 s on 16 vCPUs (Intel Xeon).", "r²SCAN+SOC single point with band energies (10 atoms, 48 k-points, with a search for the band edges over many further k-points): 14 s on 16 vCPUs (Intel Xeon).", "r²SCAN+SOC single point with independent-particle optics (10 atoms, 64 k-points, 1,728-point k-mesh for the optics, 194 bands): 3.5 min on 16 vCPUs (AMD EPYC).", "r²SCAN single point with independent-particle optics (10 atoms, 64 k-points, 1,728-point k-mesh for the optics, 97 bands): 26 s on 16 vCPUs (AMD EPYC).", "r²SCAN single point with independent-particle optics (10 atoms, 80 k-points, 20-point k-mesh for the optics, 97 bands, k·p interpolation between the k-points): 52 s on 4 vCPUs (Intel Xeon).", "Together these used 78 vCPU-minutes."]}}